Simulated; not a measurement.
{"formula": "C6H4N2O5", "space_group": "P2_12_12_1", "property": "effective masses", "method": {"name": "r²SCAN+rVV10 without spin–orbit coupling or phonons, as the bare bands' conductivity masses, averaged over each edge's carriers at 300 K", "program": "The DFT code and BoltzTraP2 26.3.1", "known_error": "We have no test on crystals of molecules or on bands as narrow as its electrons', whose masses depend strongly on the functional, and whose real carriers often hop as small polarons."}, "notes": ["A carrier's mass is the harmonic mean over directions.", "The distance to the next band is the least at one k-point, among the states within 0.1 eV of the edge.", "Values are capped at 50 mₑ. A heavier mass is only rough, and the interpolation's noise can make it far too light.", "Coordinates of k are in the reciprocal axes of the conventional cell.", "The remaining notes are on the crystal's structure and ground state.", "In a crystal of molecules, the gap in r²SCAN+rVV10 was typically 35 to 45% narrower than by G₀W₀ in our tests."], "structure": {"cell": {"a": 5.878, "b": 8.685, "c": 13.116}, "sites": [["C", "4a", 0.0596, 0.1015, 0.0199], ["C", "4a", 0.0681, 0.9677, 0.178], ["C", "4a", 0.1396, 0.4019, 0.3438], ["C", "4a", 0.1458, 0.5362, 0.5044], ["C", "4a", 0.1954, 0.919, 0.2716], ["C", "4a", 0.2456, 0.4375, 0.4347], ["H", "4a", 0.0884, 0.9332, 0.7326], ["H", "4a", 0.1525, 0.1779, 0.97], ["H", "4a", 0.2124, 0.3216, 0.2898], ["H", "4a", 0.2246, 0.5624, 0.5768], ["O", "4a", 0.0459, 0.1076, 0.4569], ["O", "4a", 0.0502, 0.2178, 0.6051], ["O", "4a", 0.1124, 0.0092, 0.7908], ["O", "4a", 0.1211, 0.8162, 0.3247], ["O", "4a", 0.1451, 0.8627, 0.6297], ["N", "4a", 0.0381, 0.6344, 0.9594], ["N", "4a", 0.1624, 0.0699, 0.11]], "relaxed_in": "r²SCAN+rVV10", "starting_structure": "a measured one from the Crystallography Open Database"}, "values": {"electron_mass_mₑ": 5.4, "electron_masses_by_direction_mₑ": {"along a": 2.4, "along c": 15, "along b": 15}, "electron_density_of_states_mass_mₑ": 5.3, "effective_density_of_conduction_states_at_300_K_per_cm3": 3e+20, "conduction_bottom_at": "Γ", "distance_to_the_next_conduction_band_eV": 0.0, "hole_mass_mₑ": 1.9, "hole_masses_by_direction_mₑ": {"along a": 0.64, "along b": "over 50", "along c": "over 50"}, "hole_density_of_states_mass_mₑ": 7.7, "effective_density_of_valence_states_at_300_K_per_cm3": 5.4e+20, "valence_top_at": "zone-boundary point k = (0, 0.5, 0)", "distance_to_the_next_valence_band_eV": 0.0}, "ground_state": {"method": "r²SCAN+rVV10", "program": "dft", "energy_above_hull_meV_per_atom": 480, "magnetic_order": "none"}, "notes_on_the_results": {"notes": ["The valence band comes within 0.02 eV of its top at Γ too.", "Holes, whose edge lies at the zone-boundary point k = (0, 0.5, 0): 0.64 mₑ along a, 110 along b and 410 along c, with a harmonic mean of 1.92. Their band comes within 0.02 eV of that edge at Γ, where the gap counts as direct. Their density-of-states mass, with all bands and valleys, is 7.69 mₑ. Two bands meet at the edge, to within 5 meV.", "The remaining notes are on the crystal's structure and ground state.", "Its volume ends 7% smaller than in the measured structure from which it began. The calculation leaves out thermal and zero-point expansion."]}, "run_times": {"this_property": ["r²SCAN+rVV10 single point with band energies, 6 runs (68 atoms, 16 k-points): from 17 s (bands at 1 k-point) to 5.7 min (bands at 320 k-points) on 16 vCPUs, summing to 14 min.", "BoltzTraP2, band interpolation and Boltzmann transport (68 atoms, 8 bands, 279 irreducible k-points): 3 s on 4 vCPUs (Intel Xeon).", "Together these used 3.7 vCPU-hours."]}}